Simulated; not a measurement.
{"formula": "HfZrPt2Cu2In2", "space_group": "P-4m2", "property": "electric field gradients and quadrupole couplings", "method": {"name": "r²SCAN", "program": "dft", "known_error": "These runs use's own PAW data, which differ from the ground state's."}, "notes": ["The gradients are for atoms at rest. Vzz is the tensor's principal value of largest size. A coupling is the size of eQVzz/h, for the isotope's tabulated quadrupole moment Q (Stone, IAEA, INDC(NDS)-0833, 2021). A site's number counts its element's sites in the structure's order.", "Spin–orbit coupling is left out, which can move the gradients at and beside Hf, Pt and In. In our tests it moved some heavy elements' by next to nothing, and Bi's in Bi₂Se₃ by over half.", "We haven't compared a gradient at Pt with measurement, so the known error doesn't cover it."], "caution": "Some of these results are doubtful; see the notes after them.", "structure": {"cell": {"a": 4.588, "c": 6.498}, "sites": [["Hf", "1a", 0, 0, 0], ["Zr", "1c", 0.5, 0.5, 0.5], ["Pt", "2g", 0, 0.5, 0.2461], ["Cu", "2g", 0, 0.5, 0.7559], ["In", "1b", 0.5, 0.5, 0], ["In", "1d", 0, 0, 0.5]], "relaxed_in": "r²SCAN", "starting_structure": "a calculated one from the Open Quantum Materials Database"}, "values": {"sites": {"Hf": {"Vzz_1e21_V_per_m2": 1.32, "asymmetry": 0.0, "isotope": "177Hf", "quadrupole_coupling_size_MHz": 108, "highest_NQR_line_MHz": 23.1}, "Zr": {"Vzz_1e21_V_per_m2": -0.45, "asymmetry": 0.0, "isotope": "91Zr", "quadrupole_coupling_size_MHz": 1.94, "highest_NQR_line_MHz": 0.581}, "Pt": {"Vzz_1e21_V_per_m2": 0.61, "asymmetry": 0.62, "Vzz_axis": "at right angles to c"}, "Cu": {"Vzz_1e21_V_per_m2": 0.47, "asymmetry": 0.89, "isotope": "63Cu", "quadrupole_coupling_size_MHz": 2.52, "highest_NQR_line_MHz": 1.42}, "In1": {"Vzz_1e21_V_per_m2": -0.71, "asymmetry": 0.0, "isotope": "115In", "quadrupole_coupling_size_MHz": 13.3, "highest_NQR_line_MHz": 2.21}, "In2": {"Vzz_1e21_V_per_m2": 0.88, "asymmetry": 0.0, "isotope": "115In", "quadrupole_coupling_size_MHz": 16.4, "highest_NQR_line_MHz": 2.74}}}, "ground_state": {"method": "r²SCAN", "program": "dft", "energy_above_hull_meV_per_atom": 37, "magnetic_order": "none"}, "notes_on_the_results": {"notes": ["By Löwdin's projections in the DFT code, Pt's d orbitals hold 8.98 electrons, and dxy + dx²−y² − (dxz + dyz)/2 − dz² is +0.01, with z along the axis of Vzz. These counts move charge from anions to cations, so they compare only between sites with like neighbours, and to about 0.03 electron. A positive imbalance makes Vzz more positive, but uneven p orbitals, which aren't counted, often outweigh it.", "The gradient at Pt is what is left of large parts that cancel.", "At Hf, Zr, Cu, In1 and In2, a coarser mesh of k-points may change the gradient by up to a quarter, or by 0.04 × 10²¹ V/m² where it is small.", "Where the asymmetry is near 1, Vzz's sign and axis say little."]}, "run_times": {"this_property": ["r²SCAN single point with electric field gradients (8 atoms, 2,916 k-points): 89 s on 4 vCPUs (Intel Xeon).", "r²SCAN single point with electric field gradients on a coarser k-mesh as a check (8 atoms, 1,372 k-points): 84 s on 4 vCPUs (Intel Xeon).", "r²SCAN single point (8 atoms, 640 k-points): 41 s on 4 vCPUs (AMD EPYC).", "Together these used 14 vCPU-minutes."]}}